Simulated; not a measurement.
{"formula": "Pr3NS3", "space_group": "Pnma", "property": "refractive index and optical absorption", "method": {"name": "r²SCAN by independent particles, moved to HSE06's gap, without excitons, local fields, phonons or spin–orbit coupling", "program": "our DFT code"}, "notes": ["The 4f electrons of Pr are held in the core, so every transition from or to them is missing, and the real crystal can absorb light below these onsets.", "The onsets share the error of HSE06's gap. In our tests on six semiconductors with 4f electrons in the core, HSE06's gap was narrower than the measured one, mostly an edge of absorption, by 0.35 eV on average and by up to 0.6.", "The remaining notes are on the crystal's structure and ground state.", "Pr is calculated as trivalent, with its 4f electrons held in the core, so their moment and levels are left out. Its PAW file is pslibrary's, regenerated with an added f projector that was set by agreement with VASP.", "The gap in r²SCAN is typically 20 to 30% too narrow, by our tests."], "values": {"refractive_index_at_long_wavelengths": 2.55, "electronic_permittivity": 6.51, "refractive_index_at_589_nm": 2.75, "refractive_index_at_589_nm_by_polarisation": {"along a": 2.75, "along b": 2.75, "along c": 2.74}, "birefringence_at_long_wavelengths": 0.015, "birefringence_at_589_nm": 0.013, "abbe_number": null, "onset_of_direct_absorption_at_1_per_μm_eV": 2.6, "onset_above_band_gap_eV": 0.61, "onset_of_direct_absorption_at_10_per_μm_eV": 3.17, "direct_absorption_at_589_nm_per_μm": 0, "efficiency_of_an_ideal_solar_cell_0.5_μm_thick_by_direct_absorption_percent": 9.4}, "structure": {"cell": {"a": 12.35, "b": 4.074, "c": 13.266}, "sites": [["Pr", "4c", 0.0417, 0.25, 0.1489], ["Pr", "4c", 0.0823, 0.25, 0.6276], ["Pr", "4c", 0.2215, 0.25, 0.8664], ["N", "4c", 0.0456, 0.25, 0.7979], ["S", "4c", 0.0825, 0.25, 0.3931], ["S", "4c", 0.2705, 0.25, 0.1974], ["S", "4c", 0.3615, 0.25, 0.4958]], "relaxed_in": "r²SCAN", "starting_structure": "a calculated one from the Materials Project"}, "ground_state": {"method": "r²SCAN", "program": "our DFT code", "energy_above_hull_meV_per_atom": 0, "magnetic_order_without_4f_moments": "none"}, "notes_on_the_results": {"notes": ["Every transition is moved up by 0.50 eV, which makes the least direct gap 1.98 eV, as in HSE06. That is also its band gap.", "The transition across r²SCAN's least direct gap, at Γ, is forbidden or nearly so: its Kane energy 2|p|²/m is under 0.01 eV. The first transition at that point whose mean Kane energy is 1 eV or more lies 1.33 eV higher.", "Direct absorption that is under 1 per μm, but can still matter in a thick piece, begins at the least direct gap of 1.98 eV.", "Some polarisation reaches 1 per μm at 2.49 eV, and at 2.72 eV all of them do, a spread of 0.22 eV. By axis, it is first reached at 2.49 eV along a, 2.72 eV along b and 2.58 eV along c.", "Up to 9 eV, the mean ε₂, smoothed, has a peak of 9.8 at 5.6 eV.", "The mean index rises by 0.2060 from 656 to 486 nm, for an Abbe number of 8.5, which doesn't count, since the crystal absorbs at or near those wavelengths.", "Sunlight (AM1.5G) offers 14.9 mA/cm² above the band gap of 1.98 eV, of which a film 500 nm thick on a mirror, with no reflection at its front, absorbs 6.2. With only the radiative loss of a perfect absorber with that gap, a film's efficiency would be 9.4%."], "on_the_method": {"known_error": "We have no test with 4f electrons held in the core, and in our tests on 54 other crystals with direct gaps over 1.2 eV, it missed the refractive index measured below the gap by 3% on average."}}, "run_times": {"this_property": ["Our DFT code, HSE06 single point with band energies (28 atoms, 24 k-points, bands at 5 k-points): 8.8 min on 32 vCPUs (AMD EPYC).", "Our DFT code, r²SCAN single point with independent-particle optics (28 atoms, 32 k-points, 183 empty bands): 8.4 min on 16 vCPUs (AMD EPYC).", "Our DFT code, r²SCAN single point with independent-particle optics (28 atoms, 32 k-points, 1 k-point for the optics, 101 empty bands): 65 s on 4 vCPUs (AMD EPYC).", "Together these used 7.0 vCPU-hours."]}}